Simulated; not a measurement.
{"reaction": "TaH5 + H2O → TaH4(OH) + H2", "what": "Exchange of H in tantalum pentahydride with H2O, in the gas", "ligands": {"OH": "hydroxo"}, "about": "Each species is calculated as one uncharged molecule in vacuum, in its lowest form found, whatever its form in a real solid, liquid or vapour. Molecules are chosen to fill series, and some have never been made.", "series": ["Exchange of X in TaX5 with H2O, in the gas", "Exchange of H in TaH5 with a co-reactant, in the gas"], "method": {"program": "The DFT code, in Gaussian basis sets, with all electrons and scalar relativity (X2C).", "structures": "Shapes, conformers and spins were searched with the learned potential OrbMol-v2. The lowest few of each spin were then relaxed in PBE0-D3(BJ), which also gave the harmonic vibrations. That used x2c-TZVPPall on C and H, and the energies' basis on other atoms.", "energies": "Single points on those structures, each with a search for lower electronic states, in x2c-TZVPPall (quadruple zeta from K on) with added diffuse functions, and with no counterpoise correction. Open shells are unrestricted, and so is a singlet where that lowers it. Each species has the spin that is lowest in ωB97M-V, which is the main method. ωB97M(2) is a double hybrid.", "CCSD(T)": "On restricted Hartree–Fock orbitals, in x2c-TZVPPall, plus MP2's change on going to x2c-QZVPPall with added diffuse functions. Hf to Hg instead have cc-pwCVTZ-PP and cc-pwCVQZ-PP, with core potentials. The valence is correlated, with any shells just under it, and the rest is frozen. It isn't extrapolated to a complete basis.", "thermal_terms": "An ideal gas at 1 bar, of rigid rotors with PBE0-D3(BJ)'s unscaled harmonic vibrations. The entropy of modes under about 100 cm⁻¹ is damped by Grimme's formula. Only one conformer counts, so entropies and free energies of floppy molecules are rough. All the methods share these terms, and the spin–orbit shift.", "charges_and_bond_orders": "Intrinsic charges and spin populations come from the DFT code's own form of intrinsic atomic orbitals, and bond orders are Wiberg–Mayer indices in similar orbitals.", "spin_orbit_coupling": "Its shift is that of self-consistent two-component PBE0, in a triple-zeta basis with spin–orbit core potentials on heavy atoms. A light degenerate radical has its first-order lowering instead, and a free F, Cl or Br atom has its hydride's shift plus that lowering (an atom's from the DFT code's built-in PBE atom)."}, "check_against_measurements": "This reaction counts as unchecked, as the check had too few cases like it. On 30 measured exchange enthalpies (nearly all the mean, per ligand, of replacing all of a centre's halides, methyls or hydrides with HF or water), ωB97M-V is off by a mean of 5 kJ/mol (11%), and passes the marks that were set beforehand.", "check_of_the_search": "Of 139 random reactions that were searched again, with 2.5 times the effort and other random starts, 0 of 263 species and 2 of 32 saddles came out over 4 kJ/mol lower. The largest fall in a barrier was 41 kJ/mol (13%). The reaction enthalpies moved by a mean of 0.1 kJ/mol (0.04%). That leaves out 1 whose repeat hadn't ended.", "products_less_reactants": {"enthalpy_at_298_K_kJ_per_mol": {"ωB97M-V": -193.1, "PBE0-D3(BJ)": -190.7, "r²SCAN-D4": -204.4, "ωB97M(2)": -201.9, "CCSD(T)": -203.5}, "agreement": "The 5 values agree on its sign. They span 14 kJ/mol, or 7% of ωB97M-V's.", "its_parts_kJ_per_mol": {"ωB97M-V electronic energy": -186.4, "spin–orbit shift": 1.4, "PBE0-D3(BJ) zero-point energy": -8.0, "heating to 298 K": -0.1}, "PBE0-D3(BJ)_entropy_at_298_K_J_per_mol_K": -27, "ωB97M-V_Gibbs_energy_at_1_bar_kJ_per_mol": {"298 K": -185, "500 K": -181, "700 K": -177}, "D3(BJ)_dispersion's_part_of_PBE0's_value_kJ_per_mol": -1.5}, "barrier": {"path": "One step, in the reactant's spin, in which one molecule of the co-reactant binds to the centre, and passes a hydrogen to the leaving ligand's donor atom. No other mechanism was searched, and one may be faster. Any complex of the two reactants isn't calculated here. Where a Lewis acid meets a base such as NH3 or H2O, the barrier from their complex can be higher by 100 kJ/mol or more.", "search": "It's the lowest found in 16 tries with the learned potential OrbMol-v2, refined in PBE0-D3(BJ). It was followed downhill to both sides in PBE0-D3(BJ) too.", "check_against_measurements": "This kind of step is unchecked, as the check had no such case. A check on 9 measured activation energies (of β-hydride elimination from alkyls of B, Al and Ga, and of the decay of SiH4, Si2H6 and GeH4) missed its marks, as only 5 gave a saddle in PBE0. With ωB97M-V added for such saddles, 9 of the same cases give one, and ωB97M-V is off by a mean of 10 kJ/mol (6.3%), and most on Si2H6, whose saddle lies under its products. Its changes between like molecules are 83% off, and too few are clear for a verdict.", "notes": ["The saddle lies below the separate reactants, which first bind to each other."], "from_the_separate_reactants_to_the_saddle_without_tunnelling": {"enthalpy_at_298_K_kJ_per_mol": {"ωB97M-V": -39.6, "PBE0-D3(BJ)": -53.1, "r²SCAN-D4": -62.5, "ωB97M(2)": -48.3, "CCSD(T)": -45.5}, "agreement": "The 5 values agree on its sign. They span 23 kJ/mol, or 58% of ωB97M-V's.", "its_parts_kJ_per_mol": {"ωB97M-V electronic energy": -39.4, "spin–orbit shift": 1.6, "PBE0-D3(BJ) zero-point energy": 6.4, "heating to 298 K": -8.2}, "PBE0-D3(BJ)_entropy_at_298_K_J_per_mol_K": -145, "ωB97M-V_Gibbs_energy_at_1_bar_kJ_per_mol": {"298 K": 4, "500 K": 33, "700 K": 63}, "D3(BJ)_dispersion's_part_of_PBE0's_value_kJ_per_mol": -5.0}, "saddle_in_PBE0-D3(BJ)": {"imaginary_wavenumber_cm⁻¹": 1183, "breaking": [{"bond": "O–H", "length_Å": 1.231, "order": 0.37}, {"bond": "Ta–H", "length_Å": 1.894, "order": 0.47}], "forming": [{"bond": "H–H", "length_Å": 1.027, "order": 0.38}, {"bond": "Ta–O", "length_Å": 2.114, "order": 0.6}], "moving_hydrogen's_intrinsic_charge_e": 0.26, "centre's_intrinsic_charge_e": 1.07, "atoms_Å": "Ta 0.000 0.000 0.000; H 0.775 0.854 1.296; H -0.061 0.800 -1.550; H -0.419 1.683 0.072; H -1.557 -0.757 0.378; H 1.112 -0.787 -1.315; O 1.380 -1.415 0.749; H 1.503 -1.194 -0.456; H 2.046 -1.138 1.378"}}, "rates": {"method": "Transition-state theory for this one path, with no tunnelling or recrossing, for a free precursor molecule in 100 Pa of the co-reactant. It's capped where the step or its reverse would outrun the collisions of hard spheres 5 Å across. Where the two bind by over about 90 kJ/mol, most of the precursor can be held as their complex, and reacts more slowly than this. It's the forward rate alone, in the high-pressure limit, so a small molecule at a reactor's pressure can be far slower, and a surface far faster. The rates aren't checked against measurements, and an error of 10 kJ/mol changes one 8-fold at 300 °C. The methods share their entropies, whose error can be tenfold too, and isn't in the spread.", "200 °C": {"log10_of_the_rate_per_s": {"ωB97M-V": 6.8, "PBE0-D3(BJ)": 7.0, "r²SCAN-D4": 7.0, "ωB97M(2)": 7.0, "CCSD(T)": 7.0}, "spread_across_methods_in_powers_of_ten": 0.2, "at the cap that the reactants' meeting sets": ["PBE0-D3(BJ)", "r²SCAN-D4", "ωB97M(2)", "CCSD(T)"], "in_ωB97M-V": {"set_by": "the saddle", "ΔH_kJ_per_mol": -41, "log10_of_the_prefactor_of_exp(−ΔH/RT)_per_s": 2.3}}, "300 °C": {"log10_of_the_rate_per_s": {"ωB97M-V": 6.1, "PBE0-D3(BJ)": 6.9, "r²SCAN-D4": 6.9, "ωB97M(2)": 6.9, "CCSD(T)": 6.6}, "spread_across_methods_in_powers_of_ten": 0.9, "at the cap that the reactants' meeting sets": ["PBE0-D3(BJ)", "r²SCAN-D4"], "in_ωB97M-V": {"set_by": "the saddle", "ΔH_kJ_per_mol": -41, "log10_of_the_prefactor_of_exp(−ΔH/RT)_per_s": 2.3}}, "400 °C": {"log10_of_the_rate_per_s": {"ωB97M-V": 5.6, "PBE0-D3(BJ)": 6.6, "r²SCAN-D4": 6.9, "ωB97M(2)": 6.3, "CCSD(T)": 6.0}, "spread_across_methods_in_powers_of_ten": 1.3, "at the cap that the reactants' meeting sets": ["r²SCAN-D4"], "in_ωB97M-V": {"set_by": "the saddle", "ΔH_kJ_per_mol": -41, "log10_of_the_prefactor_of_exp(−ΔH/RT)_per_s": 2.4}}}, "species": [{"species": "TaH5", "name": "tantalum pentahydride", "formula": "H5Ta", "spin": "singlet", "starts_relaxed": {"by the learned potential": 16, "by DFT, until clearly higher": 3}, "in_PBE0-D3(BJ)": {"bonds_to_the_centre": [{"ligand": "H", "count": 4, "distances_Å": {"Ta–H": 1.743}, "bond_order": 0.9, "relaxed_force_constant_N_per_m": 184, "ligand's_intrinsic_charge_e": -0.21}, {"ligand": "H", "count": 1, "distances_Å": {"Ta–H": 1.78}, "bond_order": 0.91, "relaxed_force_constant_N_per_m": 198, "ligand's_intrinsic_charge_e": -0.31}], "angles_degrees": {"H–Ta–H": [77, 118, 124]}, "centre's_charge_e": {"intrinsic": 1.16, "Bader": 2.18}, "dipole_moment_D": 1.72, "highest_filled_level_eV": -8.74, "orbital_gap_eV": 5.83, "zero_point_energy_kJ_per_mol": 83.4, "entropy_at_298_K_J_per_mol_K": 261, "strongest_harmonic_infrared_bands_[cm⁻¹,km/mol]": [[214, 36], [751, 116], [1840, 374], [1911, 633], [1960, 53]], "atoms_Å": "Ta 0.000 0.000 0.000; H 1.300 0.725 0.906; H -0.480 0.501 -1.599; H -0.580 1.622 0.271; H -0.894 -1.341 0.756; H 1.399 -0.394 -0.963"}}, {"species": "H2O", "name": "water", "formula": "H2O", "smiles": "O", "spin": "singlet"}, {"species": "TaH4(OH)", "name": "tetrahydrido(hydroxo)tantalum", "formula": "H5OTa", "spin": "singlet", "starts_relaxed": {"by the learned potential": 24, "by DFT, until clearly higher": 5}, "in_PBE0-D3(BJ)": {"bonds_to_the_centre": [{"ligand": "H", "count": 2, "distances_Å": {"Ta–H": 1.745}, "bond_order": 0.87, "relaxed_force_constant_N_per_m": 208, "ligand's_intrinsic_charge_e": -0.21}, {"ligand": "H", "count": 1, "distances_Å": {"Ta–H": 1.735}, "bond_order": 0.81, "relaxed_force_constant_N_per_m": 209, "ligand's_intrinsic_charge_e": -0.19}, {"ligand": "H", "count": 1, "distances_Å": {"Ta–H": 1.787}, "bond_order": 0.87, "relaxed_force_constant_N_per_m": 196, "ligand's_intrinsic_charge_e": -0.32}, {"ligand": "OH", "count": 1, "distances_Å": {"Ta–O": 1.848}, "bond_order": 1.19, "relaxed_force_constant_N_per_m": 471, "ligand's_intrinsic_charge_e": -0.27}], "angles_degrees": {"H–Ta–H": [64, 109, 122, 127], "H–Ta–O": [98, 114, 124]}, "centre's_charge_e": {"intrinsic": 1.2, "Bader": 2.27}, "dipole_moment_D": 1.96, "highest_filled_level_eV": -7.72, "orbital_gap_eV": 5.48, "zero_point_energy_kJ_per_mol": 105.7, "entropy_at_298_K_J_per_mol_K": 293, "strongest_harmonic_infrared_bands_[cm⁻¹,km/mol]": [[461, 168], [823, 175], [1837, 323], [1895, 338], [3916, 218]], "atoms_Å": "Ta 0.000 0.000 0.000; H -1.463 0.066 -0.950; H -1.336 -0.918 0.617; H 0.373 1.637 0.610; H 0.391 -1.169 1.236; O 1.148 -0.606 -1.316; H 1.225 -1.408 -1.833"}}, {"species": "H2", "name": "hydrogen", "formula": "H2", "smiles": "[H][H]", "spin": "singlet"}], "run_times": ["search over shapes, conformers and spins, with the learned potential OrbMol-v2, 4 runs (2 to 7 atoms): 10 to 30 s each on 4 vCPUs (AMD EPYC).", "PBE0-D3(BJ) relaxations and vibrations, in the DFT code, 4 runs (2 to 7 atoms): 3 to 332 s each on 4 vCPUs (AMD EPYC).", "single points in four functionals, with PBE0's charges and bond orders, in the DFT code, 5 runs (2 to 9 atoms): 10 to 99 s each on 4 vCPUs (AMD EPYC).", "PBE0 single points without and with spin–orbit coupling, in the DFT code, 5 runs (2 to 9 atoms): 3 to 8 s each on 4 vCPUs (AMD EPYC).", "CCSD(T) in a triple-zeta basis, and MP2 in a quadruple-zeta one, in the DFT code, 3 runs (6 to 9 atoms): 12 to 31 s each on 8 vCPUs (AMD EPYC).", "CCSD(T) in a triple-zeta basis, and MP2 in a quadruple-zeta one, in the DFT code, 2 runs (2 to 3 atoms): 3 s each on 4 vCPUs (AMD EPYC).", "search for the saddle point, with the learned potential OrbMol-v2 (9 atoms): 118 s on 4 vCPUs (AMD EPYC).", "PBE0-D3(BJ) saddle search and vibrations, in the DFT code (9 atoms): 324 s on 4 vCPUs (AMD EPYC)."]}